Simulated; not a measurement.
{"formula": "C6H8N2O2S", "space_group": "P-1", "property": "relaxed structure and formation energy", "method": {"name": "r²SCAN+rVV10", "program": "dft", "known_error": "On molecular and organic crystals with hydrogen in our tests, none with a Hubbard U, it put 14 formation energies 0.1 eV per atom below their measured enthalpies, and made volumes 5% too small, on average. Its competing phases and elements may have used any of our builds. Put on one zero, their energies agreed within 0.13 meV per atom in nine of ten, but about one magnetic run in fifty ended in another state."}, "notes": ["The hull is built from a list of measured and predicted phases of these elements, in the same method. Most of those were relaxed by a learned potential and then loosely by DFT, which in a few left the potential's cell as it was.", "The formation energy leaves out zero-point energy, which matters with so much hydrogen, and in our tests those of compounds rich in N–H bonds lay 0.06 to 0.19 eV per atom below their measured enthalpies.", "The cohesive energy is relative to free atoms, and not to free molecules.", "An organic compound can lie far above the hull and still keep, since its bonds change only over high barriers.", "The groups are judged by their atoms' distances, and leave out bonds to metals.", "A label such as C1 counts that element's sites, in the structure's order.", "The formation energy is relative to graphite, H₂ molecules, O₂ molecules, N₂ molecules and orthorhombic S₈.", "Our list of phases has no other structure of this formula, so none was compared.", "In a crystal of molecules, the gap in r²SCAN+rVV10 was typically 35 to 45% narrower than by G₀W₀ in our tests."], "values": {"formation_energy_eV_per_atom": -0.307, "energy_above_hull_meV_per_atom": 165, "cohesive_energy_eV_per_atom": 4.69, "band_gap_eV": 2.79, "gap_is_direct": true, "least_direct_gap_eV": 2.79, "density_g_per_cm3": 1.59, "volume_Å3_per_atom": 9.48, "magnetic_order": "none", "covalent_groups_of_non_metals_per_formula_unit": {"C6H8N2O2S": 1}, "dimensions_of_bonding": 0, "is_polar": false, "nearest_neighbours_Å": {"H–N": 1.03, "C–H": 1.09, "C–O": 1.22, "C–N": 1.36, "C–S": 1.65}, "neighbours": {"C1": "2 N at 1.38 Å (106° apart) and 1 S at 1.65 Å", "C2": "1 H at 1.09 Å, 1 N at 1.48 Å and 2 C at 1.50 and 1.52 Å", "C3 and C6": "3 H at 1.09 Å and 1 C at 1.49 to 1.52 Å", "C4 and C5": "1 O at 1.22 Å, 1 N at 1.36 to 1.41 Å and 1 C at 1.49 to 1.50 Å", "H1, H2, H3, H5, H6, H7 and H8": "1 C at 1.09 Å", "H4": "1 N at 1.03 Å, facing 1 O at 1.76 Å (N–H···O 167°)", "O1 and O2": "1 C at 1.22 Å", "N1": "3 C (1 at 1.38, 1 at 1.41 and 1 at 1.48 Å)", "N2": "1 H at 1.03 Å and 2 C at 1.36 and 1.38 Å (C–N–C 113°)", "S": "1 C at 1.65 Å"}, "lowest_mixture_of_other_formulas": [{"formula": "(NH4)2SO4", "space_group": "Pna2_1", "share_of_atoms": 0.395, "formation_energy_eV_per_atom": -0.92, "structure_is_from": "the Materials Project"}, {"formula": "C", "share_of_atoms": 0.316}, {"formula": "(NH4)2S", "space_group": "Fm-3m", "share_of_atoms": 0.289, "formation_energy_eV_per_atom": -0.377, "structure_is_from": "OQMD"}], "energy_above_that_mixture_meV_per_atom": 165}, "measured": ["Measured at 295 K: a = 7.001 Å, b = 7.210 Å, c = 8.102 Å, α = 91.08°, β = 91.05° and γ = 107.76° (Sulbaran et al., Acta Crystallographica C, 2007; COD 2016151). The relaxed volume is 7.4% smaller. In the measured cell, the relaxed fractional coordinates put every atom but H within 0.14 Å of its measured place, and every H within 0.27 Å. A measured place of H is often rough, above all where it was found with X-rays, which hardly see H and put it too near the atom that it is bonded to.", "Measured: volume 10.24 Å³/atom (295 K, diffraction)."], "structure": {"cell": {"a": 6.632, "b": 7.018, "c": 7.996, "alpha": 90.39, "beta": 91.64, "gamma": 104.3}, "sites": [["C", "2i", 0.0288, 0.2695, 0.4343], ["C", "2i", 0.1509, 0.3645, 0.1657], ["C", "2i", 0.2117, 0.2348, 0.0327], ["C", "2i", 0.2202, 0.8126, 0.8154], ["C", "2i", 0.3211, 0.4251, 0.2976], ["C", "2i", 0.3848, 0.9589, 0.7291], ["H", "2i", 0.0975, 0.2063, 0.9293], ["H", "2i", 0.1201, 0.497, 0.1102], ["H", "2i", 0.2253, 0.0958, 0.0863], ["H", "2i", 0.3187, 0.3945, 0.5597], ["H", "2i", 0.3188, 0.0627, 0.6589], ["H", "2i", 0.3619, 0.3117, 0.9848], ["H", "2i", 0.4622, 0.886, 0.6389], ["H", "2i", 0.4971, 0.0352, 0.8244], ["O", "2i", 0.2411, 0.7625, 0.959], ["O", "2i", 0.5014, 0.5135, 0.276], ["N", "2i", 0.0264, 0.7359, 0.7335], ["N", "2i", 0.2384, 0.3584, 0.4468], ["S", "2i", 0.1125, 0.8019, 0.4007]], "relaxed_in": "r²SCAN+rVV10", "before_relaxation": {"source": "a measured one from the Crystallography Open Database", "space_group": "P-1", "cell": {"a": 7.001, "b": 7.21, "c": 8.102, "alpha": 91.08, "beta": 91.05, "gamma": 107.76}, "sites": [["C", "2i", 0.0313, 0.2719, 0.4371], ["C", "2i", 0.1528, 0.3708, 0.1725], ["C", "2i", 0.2064, 0.2452, 0.04], ["C", "2i", 0.2109, 0.8065, 0.8082], ["C", "2i", 0.316, 0.4345, 0.3025], ["C", "2i", 0.3787, 0.9454, 0.723], ["H", "2i", 0.1071, 0.2181, 0.9522], ["H", "2i", 0.1287, 0.4849, 0.123], ["H", "2i", 0.2108, 0.1251, 0.0866], ["H", "2i", 0.3018, 0.3806, 0.5402], ["H", "2i", 0.3318, 0.0432, 0.6721], ["H", "2i", 0.3354, 0.313, 0.9974], ["H", "2i", 0.4285, 0.8767, 0.6399], ["H", "2i", 0.4844, 0.0063, 0.8018], ["O", "2i", 0.2258, 0.7576, 0.9481], ["O", "2i", 0.49, 0.5251, 0.2817], ["N", "2i", 0.0211, 0.7337, 0.7276], ["N", "2i", 0.2335, 0.3661, 0.4489], ["S", "2i", 0.1034, 0.8055, 0.4]]}}, "notes_on_the_results": {"notes": ["DFT reaches this structure both by itself and after a learned potential has taken the relaxation's first steps. No distortion of lower symmetry was looked for, except any that an order of spins or orbitals brings, so the crystal may be unstable against one.", "Its volume ends 7% smaller than in the measured structure from which it began. The calculation leaves out thermal and zero-point expansion.", "The strongest bonds, judged by their lengths, form separate C₆H₈O₂N₂S groups, and the shortest contact between those is H–O at 1.76 Å. Between atoms other than H it is O–N at 2.77 Å.", "The relaxed crystal is itself among the listed phases, and the Materials Project or the COD lists a sample in its space group.", "No moments survive from a start with parallel spins.", "The band gap is direct, at the zone-boundary point k = (0, 0.5, 0). The valence bands are as high at a point near k = (−0.07, 0.44, 0.17), to within 0.01 eV. Here k is in the reciprocal axes of the conventional cell."]}, "run_times": {"relaxation_and_ground_state": ["The learned potential PET-MAD, first guess at the structure, which DFT may not use (38 atoms): 21 s on 4 vCPUs (AMD EPYC).", "r²SCAN+rVV10 single point, 2 runs (38 atoms, spin-polarised): 7 s (32 k-points) and 10 s (24 k-points) on 16 vCPUs (AMD EPYC).", "r²SCAN+rVV10 relaxation (38 atoms, 24 k-points, 13 steps): 7 s on one H100 GPU.", "r²SCAN+rVV10 relaxation, 4 runs (38 atoms): from 7 s (32 k-points, 2 steps) to 10 s (120 k-points, 2 steps) on 16 vCPUs (AMD EPYC), summing to 34 s.", "r²SCAN+rVV10 single point with band energies (38 atoms, 32 k-points, bands at 105 k-points): 9 s on 16 vCPUs (AMD EPYC).", "r²SCAN+rVV10 single point with band energies (38 atoms, 32 k-points, bands at 22 k-points): 3 s on one H100 GPU.", "Together these used 17 vCPU-minutes and 10 s of an H100."]}}